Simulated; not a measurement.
{"formula": "C20H12Cd3N14S6", "space_group": "P-1", "property": "orbital make-up of the electronic states", "method": {"name": "r²SCAN+rVV10, with Löwdin's projections of the states", "program": "our DFT code", "known_error": "In our tests on 61 crystals, our DFT code and VASP agreed within 0.05 eV on a centre and 1 point on a share nine times in ten, but another choice of orbitals often changes a share by 10 to 60% of itself, and typically moves a centre by 0.1 eV, or by 0.3 for an early metal's d and 0.7 for a metal's p."}, "notes": ["Our DFT code projects the states on free atoms' orbitals, made orthogonal by Löwdin's method, and our own script averages over energy, so counts and shares are approximate.", "A shell's centre is the mean energy of the middle 80% of its filled states, over all its element's atoms, and its marks are the means around their 10% and 90% points. Its count includes its share of the bonds, so a formally empty shell has one too.", "What a shell has below the lowest energy that is counted, as in the 2s bands of N, O and F, is left out, so its count can be short.", "In our tests against measurement (in arXiv:1505.05245 and arXiv:2007.11150), r²SCAN put the d states of Zn and Cd 1.6 to 3.2 eV too high.", "Energies are from the valence-band top, and states are counted down to −12 eV, or −17 for Cd 4d. A shell may have gaps between its marks, so its centre is a mean and needn't be a level. Weight in a distant band can pull a mark far out, and the centre too.", "The shares of the highest filled and the lowest empty state are means over any states that are degenerate with them. Those within 0.3 eV can differ, since a flatter band nearby can outweigh that state.", "The rest of the states lies in shells that aren't named, such as most elements' outer s, or in no orbital, as between the atoms. Most metals' empty p shells aren't projected on, so their neighbours' counts and shares take in part of that weight.", "The remaining notes are on the crystal's structure and ground state.", "The gap in r²SCAN+rVV10 is typically 20 to 30% too narrow, by our tests."], "structure": {"cell": {"a": 6.865, "b": 8.427, "c": 13.747, "alpha": 86.9, "beta": 84.67, "gamma": 68.71}, "sites": [["Cd", "1a", 0, 0, 0], ["Cd", "2i", 0.1453, 0.5354, 0.6832], ["C", "2i", -0.0108, 0.7001, 0.4666], ["C", "2i", 0.1081, 0.3028, 0.1049], ["C", "2i", 0.2578, 0.8514, 0.7804], ["C", "2i", 0.2791, 0.8659, 0.1889], ["C", "2i", 0.3175, 0.9222, 0.3983], ["C", "2i", 0.3546, 0.8778, 0.4941], ["C", "2i", 0.3897, 0.3876, 0.8907], ["C", "2i", 0.4405, 0.7621, 0.2444], ["C", "2i", 0.4521, 0.7146, 0.0534], ["C", "2i", 0.5038, 0.2917, 0.5076], ["N", "2i", -0.0018, 0.6784, 0.5513], ["N", "2i", 0.047, 0.2379, 0.0472], ["N", "2i", 0.2375, 0.7519, 0.7297], ["N", "2i", 0.2872, 0.8398, 0.0942], ["N", "2i", 0.3967, 0.3639, 0.7952], ["N", "2i", 0.4342, 0.7837, 0.3443], ["N", "2i", 0.4564, 0.3493, 0.598], ["H", "2i", 0.1438, 0.9667, 0.2212], ["H", "2i", 0.2207, 0.0401, 0.3653], ["H", "2i", 0.2556, 0.49, 0.9228], ["H", "2i", 0.2885, 0.9561, 0.557], ["H", "2i", 0.4348, 0.3743, 0.4474], ["H", "2i", 0.4572, 0.6977, 0.9755], ["S", "2i", 0.0309, 0.2622, 0.6502], ["S", "2i", 0.1868, 0.4003, 0.1835], ["S", "2i", 0.283, 0.994, 0.849]], "relaxed_in": "r²SCAN+rVV10", "starting_structure": "a measured one from the Crystallography Open Database"}, "values": {"filled_shells": {"Cd 4d": {"electrons_per_atom": 10.0, "centre_eV": -6.98, "lower_mark_eV": -7.7, "upper_mark_eV": -5.2}, "C 2p": {"electrons_per_atom": 2.4, "centre_eV": -4.88, "lower_mark_eV": -9.0, "upper_mark_eV": -1.5}, "N 2p": {"electrons_per_atom": 3.4, "centre_eV": -4.03, "lower_mark_eV": -8.3, "upper_mark_eV": -0.7}, "H 1s": {"electrons_per_atom": 0.7, "centre_eV": -6.44, "lower_mark_eV": -9.5, "upper_mark_eV": -4.2}, "S 3p": {"electrons_per_atom": 4.3, "centre_eV": -1.92, "lower_mark_eV": -5.9, "upper_mark_eV": -0.1}}, "shares_within_0.3_eV_of_the_valence_band_top_percent": {"S 3p": 67, "N 2p": 26, "C 2p": 4, "Cd 4d": 2, "the rest": 2}, "shares_within_0.3_eV_of_the_conduction_band_bottom_percent": {"N 2p": 52, "C 2p": 43, "the rest": 4}, "shares_of_the_highest_filled_state_percent": {"S 3p": 74, "N 2p": 22, "Cd 4d": 1, "C 2p": 1, "the rest": 2}, "shares_of_the_lowest_empty_state_percent": {"N 2p": 52, "C 2p": 43, "the rest": 4}}, "ground_state": {"method": "r²SCAN+rVV10", "program": "our DFT code", "energy_above_hull_meV_per_atom": 275, "magnetic_order": "none"}, "run_times": {"this_property": ["Our DFT code, r²SCAN+rVV10 single point with density of states (55 atoms, 48 k-points, 252-point k-mesh for the density of states): 2.6 min on 16 vCPUs (AMD EPYC)."]}}